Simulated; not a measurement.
{"what": "the In 3d, O 1s and P 2p XPS lines at a defect", "defect": "a dangling bond on In, backed by two P and one O", "place": "0.3 Å into the InP from interface 2, the lower cation-terminated (001) face of InP under Al₂O₃", "stack": "Al₂O₃ on In-terminated InP(001)", "series": ["XPS lines: the dangling bonds of one stack, in a stack of Al₂O₃ on In-terminated InP(001)"], "model": "The clean cell has 262 atoms and is 11.8 × 11.8 Å in the plane. It repeats 19 Å of InP and 13 Å of amorphous Al₂O₃, with no vacuum. The cell is a periodic stack of 19 Å of InP(001), at its own r²SCAN lattice in the plane, and 13 Å of amorphous Al₂O₃, of about 3.2 g/cm³. The channel's two faces have 34 In–O and 2 In–H bonds. The film has just enough oxygen to close every shell. The learned potentials NEP89 and PET-MAD melted the film and cooled it over about 140 ps, with restraints that kept the faces' chosen bonds, the layers and a small dipole, and kept it from crystallising. It was chosen from several such quenches for a clean gap and a weak field in the channel, in r²SCAN, as Al₂O₃ on cation-terminated In₀.₅Ga₀.₅As(001), whose elements were then changed. r²SCAN made and undid 12 defects in it, to let it settle, and relaxed its atoms and its period. A real interface has many local structures, and this is only one model. The disorder of so small a cell leaves a built-in field of about 0.5 V/nm in the film, in HSE06, which shifts its levels with depth.", "method": "XPS binding energies by ΔSCF in VASP 6.6.1, with plane waves to 420 eV and PAW potentials, in the screened hybrid HSE06, the meta-GGA r²SCAN and the GGA PBEsol, each self-consistent. A binding energy is the total energy with one core electron taken from one atom, less the ground state's, with the atoms held. The valence electrons relax about the hole. The hole is spherical and has no spin, and the other core electrons are frozen, so there are no multiplets, spin–orbit splittings, satellites or widths. The structures were relaxed beforehand in our DFT code's HSE06. The runs have the one k-point (¼, ¼, ¼). The electron leaves the cell, and the hole's periodic images are removed by this study's own solution of Komsa and Pasquarello's model, with the layers' calculated optical permittivities. That leaves a lone hole at its nearest interface, with the thick layer on each side going on for ever, and with any layer of under 8.5 Å between them as it is. No layer has free carriers. The defect has the lowest form that a search found near its site, from starts that were built by rule or proposed by learned potentials. It's named as it was built, and its bonds show what it became. Only a few of the added and near atoms have a hole. Most near ones were picked for a bond to an added atom or for the largest change of their potential in our DFT code, so they aren't typical. Each charge has the spin that a search for lower electronic states found in our DFT code, and keeps it with the hole. Of the charges that stayed at the defect, those given are up to three that HSE06 has lowest as the Fermi level crosses the gap of InP, with the one at its top, and the neutral one of a bare O vacancy. None under −4 was tried, and those over +4 only for some impurities and added protons. The defect's own images are removed by that model too, with static permittivities, and its cell is lined up with the clean stack at the far atoms. The PAW files are Al_GW, H, In_d, O and P_GW. VASP's warning from BRMIX comes once, as a charged cell's run starts from neutral atoms' densities, and is harmless there. Where mixing didn't settle, a run went on by direct minimisation, and any error from FEXCP is that first try's.", "known_errors": "Against measurements, this study's HSE06 values (r²SCAN's at metals) were off on average by 0.32 eV (28.4%) in 55 shifts of atoms at interfaces or defects (with the right sign in 50 of the 51 of 0.3 eV or more), 0.33 eV (12.1%) in 16 shifts between layers (with the right sign in 16 of the 16 of 0.3 eV or more) and 0.42 eV (42% of a typical shift of 1 eV) in 38 lines counted from another element's or from a metal's Fermi level. Our marks are 25% with nine right signs in ten for each of the first two groups, and 0.5 eV for the third. By those, the first misses. Without GeO₂'s values, whose miss led us to change Ge's PAW file, the first group was 0.29 eV (26.6%) off, and the first misses. 49 more measured values have no calculated one. A measured peak's assignment to a bonding is itself often inferred, and some were measured on another shell, as Ga's and Ge's 3d. Of the shifts in the first two groups, In's 2 were 0.20 eV (41%) off, too small; O's 12 were 0.50 eV (32.1%) off. As a test of the frozen core, HSE06's shifts between gas molecules were set against all-electron ΔSCF in PySCF: In 3d was, in one shift, within 0.01 eV (1%); O 1s was, on average over 15 shifts, 0.02 eV (1%) off; P 2p was, on average over 2 shifts, 0.44 eV (8%) too large. In r²SCAN, a cell of twice the area moved six shifts in three clean stacks by up to 0.04 eV (4% of a shift of 1 eV), and a 4 × 4 mesh of k-points by up to 0.01. A shift between two layers includes this model's interface dipole. Its error can only be judged from the band offsets, which have the functional's own error too. In our DFT code's HSE06 its barrier for electrons from the valence edge of InP into amorphous Al₂O₃, as a mean over its interfaces, is 0.16 eV (4%) over the median of 2 laboratories' measurements, which span 0.6 eV. Over this study's defects the size checks average 0.02, 0.03 and 0.07 eV at charges 0, ±1 and ±2 (about 9, 3 and 6% of the initial-state changes), though far-reaching forms have none. At ±3 and ±4, where few have one, the correction for the defect's images averages 0.4 eV (25%). No higher charge has one, so those are the least sure. ", "notes": ["With the defect in charge +1, the defect has rebonded, and left the site at which it was built."], "conventions": "A shift is positive where the binding energy is higher, and counts from a layer's mean line in the clean stack: In 3d and P 2p from that of the InP and O 1s from that of the amorphous Al₂O₃. A mean line is that of the layer's regular inner atoms, with their mean initial state and the mean screening of up to three of them. A shift's initial-state part is that of the core's Kohn–Sham level in the ground state, and its final-state part is the rest, which comes from how the hole is screened. Each binding energy is calculated as a difference from the same line in a gas, and put on an absolute scale by the measured O 1s at 539.9 eV in H₂O (as given in Huang, J. Chem. Theory Comput., 20, 7990, 2024) and P 2p₃/₂ at 136.87 eV in PH₃ (as given in Perry, J. Am. Chem. Soc., 97, 4899, 1975, on an old scale that is probably about 0.2 eV low). A shift uses no measured value. The valence edge of InP is its bulk's, at the layer's middle in the clean stack, in each functional's own bands, and a crystal's includes spin–orbit coupling. Its distance from this cell's last filled level is our DFT code's, with r²SCAN's for PBEsol. A measurement from the Fermi level is higher by that level's height over the edge. An IAO charge is an atom's charge in our DFT code's intrinsic atomic orbitals, in HSE06, without the hole. Atoms keep their numbers in the clean stack. A depth counts from the plane that divides two layers, which an interface's own atoms can lie on either side of. Interface 1 is the upper cation-terminated (001) face of InP under Al₂O₃. Interface 2 is the lower cation-terminated (001) face of InP under Al₂O₃. Added atoms follow the last. A change is an atom's binding energy with the defect, less its own in the clean stack. Places in Å count from the defect's centre, with z across the layers. A size check is what a cell of twice the area, relaxed again, would add to a line's initial-state part, going by the potential at that atom in our DFT code's HSE06. The values don't include it.", "mean_lines_of_the_clean_stack": [{"line": "In 3d", "layer": "InP", "inner_atoms": 40, "of_which_a_hole_counts_in_the_mean": 1, "shift_eV": "the zero", "In 3d binding energy from the valence edge of InP, less that of gaseous InCl₃ from the vacuum, eV": {"HSE06": -9.76, "r²SCAN": -9.52, "PBEsol": -9.26}, "standard_deviation_of_their_initial_state_shifts_in_PBEsol_eV": 0.05, "slope_of_the_layer's_initial_state_shifts_along_z_in_PBEsol_eV_per_nm": 0.08, "part of the line that is screening by the other layers, in the continuum model, eV": 0.02}, {"line": "P 2p", "layer": "InP", "inner_atoms": 32, "of_which_a_hole_counts_in_the_mean": 1, "shift_eV": "the zero", "P 2p₃/₂ binding energy from the valence edge of InP, eV": {"HSE06": 127.65, "r²SCAN": 127.82, "PBEsol": 128.21}, "standard_deviation_of_their_initial_state_shifts_in_PBEsol_eV": 0.04, "slope_of_the_layer's_initial_state_shifts_along_z_in_PBEsol_eV_per_nm": 0.08, "part of the line that is screening by the other layers, in the continuum model, eV": 0.03}, {"line": "O 1s", "layer": "amorphous Al₂O₃", "inner_atoms": 51, "of_which_a_hole_counts_in_the_mean": 3, "shift_eV": "the zero", "O 1s binding energy from the valence edge of InP, eV": {"HSE06": 529.88, "r²SCAN": 530.2, "PBEsol": 530.43}, "standard_deviation_of_their_initial_state_shifts_in_PBEsol_eV": 0.36, "slope_of_the_layer's_initial_state_shifts_along_z_in_PBEsol_eV_per_nm": -0.37, "part of the line that is screening by the other layers, in the continuum model, eV": -0.13}], "the_same_atoms_in_the_clean_stack": [{"atom": "In2", "place": "0.5 Å into the InP from interface 2", "bonds_angstrom": {"H122": 1.741, "O118": 2.136, "P9": 2.561, "P10": 2.635}, "iao_charge": 0.62, "In 3d shift, eV": {"HSE06": -0.31, "r²SCAN": -0.29, "PBEsol": -0.31}, "parts_of_PBEsol's_shift_eV": {"initial_state": -0.66, "final_state": 0.35}}, {"atom": "O121", "place": "1.3 Å into the amorphous Al₂O₃ from interface 2", "bonds_angstrom": {"Al197": 1.779, "Al258": 1.804, "In1": 2.345}, "bond_angles_degrees": [104, 126, 130], "iao_charge": -0.89, "O 1s shift, eV": {"HSE06": -0.76, "r²SCAN": -0.77, "PBEsol": -0.75}, "parts_of_PBEsol's_shift_eV": {"initial_state": 0.0, "final_state": -0.75}}, {"atom": "P10", "place": "1.8 Å into the InP from interface 2", "bonds_angstrom": {"In21": 2.57, "In20": 2.574, "In2": 2.635, "In7": 2.649}, "iao_charge": -0.36, "P 2p shift, eV": {"HSE06": -0.07, "r²SCAN": -0.08, "PBEsol": -0.08}, "parts_of_PBEsol's_shift_eV": {"initial_state": -0.07, "final_state": -0.01}}], "with_the_defect": [{"charge": "+1", "net_spin_moment_mu_B": 0, "Fermi levels at which our DFT code's HSE06 has it lowest of the charges that stayed at the defect, in eV over the valence edge of InP where that layer comes nearest, in a gap of 1.32 eV": [0.0, 1.32], "place": "0.6 Å into the InP from interface 2", "new_bonds_angstrom": {"In2–O121": 2.26}, "broken_bonds_angstrom": {"In1–O121": 3.06}, "atoms_with_a_hole": [{"atom": "In2", "which": "0.0 Å from the defect's centre", "place": "0.6 Å into the InP from interface 2", "bonds_angstrom": {"O118": 2.091, "O121": 2.255, "P9": 2.524, "P10": 2.599}, "iao_charge": 0.81, "In 3d shift, eV": {"HSE06": 0.7, "r²SCAN": 0.64, "PBEsol": 0.53}, "parts_of_PBEsol's_shift_eV": {"initial_state": 0.23, "final_state": 0.3}, "change_eV": {"HSE06": 1.01, "r²SCAN": 0.94, "PBEsol": 0.83}, "parts_of_PBEsol's_change_eV": {"initial_state": 0.89, "final_state": -0.06}, "size_check_eV": 0.02}, {"atom": "O121", "which": "2.3 Å from the defect's centre", "place": "1.1 Å into the amorphous Al₂O₃ from interface 2", "bonds_angstrom": {"Al258": 1.804, "Al197": 1.807, "In2": 2.255}, "bond_angles_degrees": [90, 120, 127], "iao_charge": -0.87, "O 1s shift, eV": {"HSE06": -0.12, "r²SCAN": -0.17, "PBEsol": -0.21}, "parts_of_PBEsol's_shift_eV": {"initial_state": 0.66, "final_state": -0.87}, "change_eV": {"HSE06": 0.64, "r²SCAN": 0.59, "PBEsol": 0.54}, "parts_of_PBEsol's_change_eV": {"initial_state": 0.65, "final_state": -0.11}, "size_check_eV": 0.01}, {"atom": "P10", "which": "2.6 Å from the defect's centre", "place": "1.6 Å into the InP from interface 2", "bonds_angstrom": {"In2": 2.599, "In21": 2.629, "In20": 2.67, "In7": 2.685}, "iao_charge": -0.34, "P 2p shift, eV": {"HSE06": 0.62, "r²SCAN": 0.58, "PBEsol": 0.49}, "parts_of_PBEsol's_shift_eV": {"initial_state": 0.58, "final_state": -0.09}, "change_eV": {"HSE06": 0.68, "r²SCAN": 0.66, "PBEsol": 0.58}, "parts_of_PBEsol's_change_eV": {"initial_state": 0.65, "final_state": -0.07}, "size_check_eV": 0.02}], "near_atoms_angstrom": {"In2": [0.0, 0.0, 0.0], "O118": [-1.65, 1.06, -0.72], "O121": [-0.77, -1.27, -1.7], "P9": [-1.03, -1.73, 1.52], "P10": [2.02, 1.26, 1.05], "Al197": [-2.23, -0.21, -1.81], "Al258": [0.33, -1.74, -3.05], "O249": [0.35, 0.11, -3.65], "In17": [-2.52, -0.15, 2.9], "In20": [0.58, 2.66, 2.82], "O126": [-3.64, -1.24, -1.25], "In1": [-2.14, -3.44, -0.04], "In3": [-2.79, 3.01, -0.17], "O262": [2.15, -1.58, -3.24], "O227": [-2.9, 0.74, -3.16], "In18": [0.51, -3.04, 3.08], "In21": [3.43, -0.12, 2.79]}, "PBEsol's initial-state changes of the near atoms' lines, with no hole, eV": {"In2 3d": 0.89, "O118 1s": 0.46, "O121 1s": 0.65, "P9 2p": 0.43, "P10 2p": 0.65, "Al197 2p": 0.44, "Al258 2p": 0.23, "O249 1s": 0.11, "In17 3d": 0.24, "In20 3d": 0.32, "O126 1s": 0.2, "In1 3d": 0.45, "In3 3d": 0.05, "O262 1s": 0.36, "O227 1s": 0.22, "In18 3d": 0.25, "In21 3d": 0.27}}], "agreement_of_the_functionals_on_the_changes": {"margin": 0.1, "all methods": {"on_each_atom's_sign": {"agree": 3, "disagree": 0}, "on_each_pair's_order": {"agree": 2, "disagree": 0, "too_close_to_tell": 1}}, "r²SCAN against HSE06": {"on_each_atom's_sign": {"agree": 3, "disagree": 0}, "on_each_pair's_order": {"agree": 2, "disagree": 0, "too_close_to_tell": 1}, "mean_difference": -0.0467, "mean_absolute_difference_as_percent_of_the_mean_size": 6.0, "mean_absolute_difference_in_changes_between_atoms_as_percent_of_their_mean_size": 13.5}, "PBEsol against HSE06": {"on_each_atom's_sign": {"agree": 3, "disagree": 0}, "on_each_pair's_order": {"agree": 2, "disagree": 0, "too_close_to_tell": 1}, "mean_difference": -0.127, "mean_absolute_difference_as_percent_of_the_mean_size": 16.3, "mean_absolute_difference_in_changes_between_atoms_as_percent_of_their_mean_size": 21.6}}, "median minutes for one hole on 32 CPUs, with each functional starting from the last one's orbitals": {"PBEsol": 5.9, "r²SCAN": 7.7, "HSE06": 38.9}, "run_times": ["single points of the ground state in VASP, in PBEsol, then r²SCAN, then HSE06, 2 runs (261 to 262 atoms): 3,110 to 5,622 s each on 32 vCPUs (AMD EPYC).", "single points with a core hole in VASP, in PBEsol, then r²SCAN, then HSE06, 11 runs (261 to 262 atoms): 2,470 to 4,257 s each on 32 vCPUs (AMD EPYC, Intel Xeon)."]}